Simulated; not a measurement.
{"material": "amorphous SiO₂/largely crystalline HfO₂ with an oxide layer of 75% Ge and 25% Y", "family": "dipole layers between amorphous silica and largely crystalline hafnia", "design": {"dopant": "Ge", "codopant": "Y", "share": 25}, "added_cations_1e14_per_cm2": {"Ge": 5.44, "Y": 1.81}, "method": "Learned potentials made this structure. NEP89 quenched the two films, and PET-MAD relaxed them, and then, with every mass set to 25 u, melted the middle of the stack at 5000 K, held it at 3200 K for 4.5 ps, cooled it to 1400 K in 9 ps and then to 100 K, and relaxed it. r²SCAN at 500 eV (PAW, Γ point, dipole correction) then relaxed it for up to 12 steps, towards 0.12 eV/Å. Atoms tagged 0 stayed where the potentials put them, and those tagged 2 moved as one body. The undoped stacks' and crystalline oxides' values were calculated beforehand in the DFT code, with the same PAW files. A threshold shift is the vacuum step of a blank, which is the same stack with a layer of HfO₂, less this stack's.", "check_against_measurements": "This method missed its check: for six elements, differences between mean shifts were 0.32 V off, where 0.25 was allowed and predicting no change gives 0.44. That supports a large change's direction, and not its size. The other quantities are unchecked. No measured shift was compared for Ge. Measured with Y alone, in other stacks: −0.14 V for 0.1 nm of its oxide, and −0.22 V for 0.7 nm (Zheng et al., IEEE Transactions on Electron Devices, 2022).", "limits": "There is no silicon channel, gate metal or fixed charge, and the layer was put at the interface by hand. The potentials have no explicit long-range electrostatics. PET-MAD's energies favour large dipoles more than r²SCAN's do, so it probably exaggerates differences between layers. The slab's free faces can set its gap. The melt's height is fixed by an assumed volume for each oxide, which the added thickness mostly repeats.", "note": "This is one small glass. Its step scatters from glass to glass by 0.6 to 1.2 V, depending on the layer, so only the mean of many is a prediction. A state's shares are as the DFT code divides it among the atoms, and another division would give other shares.", "zero_of_the_shifts": "The blank only adds HfO₂ to HfO₂, which should shift nothing, yet its vacuum step lies 0.26 ± 0.05 V from that of the stack with no layer, for an unknown cause. So the zero of these shifts is unsure by about that much, and those from the blank were mostly more negative than the measured ones. This layer's mean shift is negative from the blank and positive from the stack with no layer, so the calculation doesn't show which way it moves a threshold.", "threshold_shift_of_all_cells_V": {"mean": -0.084, "standard_error": 0.071, "cells": 126, "mean_from_the_stack_with_no_layer": 0.177}, "r2SCAN": {"vacuum_step_hafnia_less_silica_eV": -0.672, "slab_gap_eV": 3.517, "highest_filled_state_shares": {"O": 0.95, "Si": 0.0, "Hf": 0.05, "Ge": 0.0, "Y": 0.0}, "lowest_empty_state_shares": {"O": 0.59, "Si": 0.02, "Hf": 0.12, "Ge": 0.24, "Y": 0.03}, "threshold_shift_V": -0.847, "largest_force_left_eV_per_angstrom": 0.116, "dopants": {"Ge": {"effective_coordination_number": 3.99, "oxygen_bond_angstrom": 1.768, "share_of_its_oxygens_on_Si": 0.18, "share_of_its_oxygens_on_Hf": 0.68}, "Y": {"effective_coordination_number": 4.75, "oxygen_bond_angstrom": 2.232, "share_of_its_oxygens_on_Si": 0.09, "share_of_its_oxygens_on_Hf": 0.64}}, "Si_O_Si_bridges": 46, "oxygens_on_one_Si": 5, "O_O_bonds": 0}, "structure_from_the_learned_potentials": {"cell_angstrom": [10.5, 10.5, 29.0], "elements": "O Si O Si O O O Si O O Si Si O O Si Si O Si O Si O O O O O O Si O O Si Si O Si O O O O O O O O O Si O Si Si Si Si O O O O O O O O Si Si O O O O Si Si O O Si O O O O Si O O Hf O Hf O O O O O O O Hf Hf O Hf O O O O O O O O O O O Hf O Hf O O O Hf Hf O Hf O Hf O O O O Hf O O O O O Hf Hf Hf O Hf O Hf O O O O O Hf Hf O Hf Hf Hf O Hf O Hf O Ge O Ge O O Ge O O O Y Y O O Ge O O Ge O O O O O Ge", "tags": "10011010111001110001011000111001110010000001100101111000100010110011111012112111111111122212211122222221211122212221212122211111222121122221112211111111111111111111111", "positions_angstrom": [[6.338, 1.67, 11.911], [8.084, 5.656, 6.457], [2.458, 1.23, 7.653], [2.259, 0.476, 11.725], [4.065, 6.036, 9.752], [4.621, 7.228, 5.362], [2.436, 3.097, 9.696], [8.967, 0.831, 7.041], [3.824, 7.286, 11.988], [5.528, 8.392, 10.444], [3.028, 3.368, 11.168], [7.81, 8.662, 6.658], [7.625, 8.585, 8.292], [8.749, 6.497, 10.73], [3.06, 6.262, 11.015], [6.523, 9.156, 9.404], [8.011, 5.58, 8.085], [2.859, 3.557, 5.624], [8.404, 7.239, 6.13], [9.32, 6.378, 12.31], [5.014, 1.647, 7.1], [8.435, 8.189, 12.437], [7.482, 2.334, 14.09], [6.356, 9.006, 6.026], [0.539, 3.223, 7.821], [4.599, 8.04, 7.825], [6.008, 2.902, 10.905], [9.42, 4.185, 9.829], [5.03, 9.23, 13.101], [5.016, 5.669, 5.776], [3.93, 6.607, 8.252], [7.431, 9.959, 10.476], [1.225, 7.395, 9.032], [2.536, 4.852, 11.649], [9.648, 1.973, 6.092], [4.716, 5.544, 7.354], [1.266, 0.642, 10.41], [10.43, 6.488, 8.809], [6.643, 5.344, 5.692], [5.637, 10.237, 8.615], [2.336, 6.854, 8.009], [2.965, 3.714, 7.235], [6.07, 1.26, 8.247], [7.146, 4.035, 11.097], [4.473, 8.749, 11.661], [10.417, 3.417, 6.303], [4.815, 8.59, 6.296], [8.525, 9.597, 11.566], [9.85, 0.458, 8.336], [9.889, 9.596, 10.774], [8.294, 0.071, 12.849], [2.695, 2.039, 12.029], [1.798, 7.111, 10.495], [3.967, 4.629, 5.029], [7.546, 1.38, 7.599], [0.984, 8.976, 8.901], [7.753, 1.596, 12.686], [3.644, 0.997, 6.511], [3.87, 9.921, 6.081], [9.304, 4.615, 6.072], [4.615, 3.572, 11.222], [1.226, 3.705, 5.32], [9.113, 5.711, 9.31], [8.753, 3.796, 11.249], [8.76, 9.914, 6.253], [3.258, 1.998, 5.264], [0.228, 10.244, 9.531], [3.428, 9.934, 11.205], [5.98, 2.323, 9.42], [9.355, 4.73, 12.423], [2.263, 1.84, 15.498], [2.073, 2.758, 8.188], [5.025, 0.067, 15.776], [3.192, 9.101, 22.149], [1.031, 0.332, 15.104], [9.754, 5.212, 18.34], [1.44, 7.987, 22.435], [1.449, 7.885, 20.253], [1.67, 2.497, 20.329], [5.019, 2.503, 20.318], [10.248, 7.969, 18.173], [4.621, 5.326, 19.834], [2.682, 7.256, 17.813], [3.268, 2.862, 18.458], [8.572, 3.503, 18.545], [3.159, 6.738, 19.815], [10.424, 8.79, 14.436], [10.191, 0.074, 23.538], [8.439, 4.171, 23.964], [4.938, 4.171, 23.971], [8.624, 3.428, 16.402], [8.442, 1.365, 23.913], [1.442, 9.425, 23.961], [4.866, 7.838, 20.296], [1.514, 5.385, 19.754], [5.139, 0.583, 18.568], [10.19, 9.101, 22.148], [8.439, 9.423, 23.963], [4.94, 6.614, 23.914], [3.192, 5.321, 23.54], [10.187, 1.324, 21.953], [3.192, 0.07, 23.54], [1.437, 6.615, 23.906], [8.236, 2.596, 20.29], [1.436, 1.367, 23.91], [10.303, 6.702, 19.736], [5.154, 3.865, 18.569], [2.716, 7.52, 14.333], [6.69, 0.072, 23.54], [3.193, 3.851, 22.149], [8.438, 2.736, 22.438], [2.342, 10.327, 19.002], [6.686, 3.852, 22.15], [3.192, 1.324, 21.958], [4.941, 9.422, 23.967], [1.361, 3.676, 18.718], [6.685, 6.575, 21.958], [7.372, 5.884, 16.03], [6.688, 9.103, 22.148], [10.306, 2.603, 18.301], [10.19, 6.573, 21.953], [8.439, 7.987, 22.437], [6.689, 5.32, 23.542], [4.139, 9.124, 14.872], [9.88, 1.381, 14.851], [1.508, 9.056, 17.814], [8.412, 7.346, 20.249], [3.254, 1.35, 19.816], [1.443, 4.173, 23.963], [3.191, 6.574, 21.956], [4.944, 1.365, 23.916], [4.778, 5.439, 17.184], [8.442, 6.612, 23.907], [3.009, 6.124, 15.987], [6.519, 6.665, 19.846], [10.191, 3.849, 22.148], [4.94, 7.984, 22.439], [1.442, 2.735, 22.436], [10.191, 5.321, 23.537], [0.874, 6.28, 15.438], [6.782, 1.194, 19.886], [2.137, 4.368, 16.875], [4.939, 2.734, 22.44], [6.689, 1.326, 21.956], [6.042, 6.639, 16.73], [1.741, 10.445, 13.179], [8.69, 8.285, 14.231], [6.627, 7.664, 18.034], [8.914, 2.259, 11.731], [8.41, 1.945, 15.52], [7.747, 8.742, 15.526], [0.09, 10.184, 16.876], [4.877, 2.748, 16.514], [8.551, 9.346, 17.553], [9.382, 5.414, 16.008], [2.405, 9.495, 15.985], [4.81, 7.449, 15.726], [5.683, 1.156, 16.968], [6.721, 2.496, 18.205], [3.53, 4.558, 14.815], [3.214, 3.213, 15.884], [8.872, 6.516, 13.991], [6.991, 4.92, 18.949], [7.86, 10.256, 19.297], [0.379, 6.882, 12.521], [7.459, 0.815, 16.498], [1.004, 7.388, 14.062]]}, "structure_after_r2SCAN": {"cell_angstrom": [10.5, 10.5, 29.0], "elements": "O Si O Si O O O Si O O Si Si O O Si Si O Si O Si O O O O O O Si O O Si Si O Si O O O O O O O O O Si O Si Si Si Si O O O O O O O O Si Si O O O O Si Si O O Si O O O O Si O O Hf O Hf O O O O O O O Hf Hf O Hf O O O O O O O O O O O Hf O Hf O O O Hf Hf O Hf O Hf O O O O Hf O O O O O Hf Hf Hf O Hf O Hf O O O O O Hf Hf O Hf Hf Hf O Hf O Hf O Ge O Ge O O Ge O O O Y Y O O Ge O O Ge O O O O O Ge", "tags": "10011010111001110001011000111001110010000001100101111000100010110011111012112111111111122212211122222221211122212221212122211111222121122221112211111111111111111111111", "positions_angstrom": [[6.331, 1.666, 11.865], [8.084, 5.656, 6.457], [2.458, 1.23, 7.653], [2.234, 0.468, 11.75], [4.062, 6.036, 9.751], [4.621, 7.228, 5.362], [2.426, 3.088, 9.695], [8.967, 0.831, 7.041], [3.834, 7.275, 11.991], [5.527, 8.412, 10.458], [3.005, 3.362, 11.175], [7.81, 8.662, 6.658], [7.625, 8.585, 8.292], [8.699, 6.538, 10.709], [3.059, 6.261, 11.019], [6.52, 9.162, 9.407], [8.011, 5.58, 8.085], [2.859, 3.557, 5.624], [8.404, 7.239, 6.13], [9.24, 6.44, 12.31], [5.014, 1.647, 7.1], [8.341, 8.216, 12.413], [7.37, 2.337, 14.081], [6.356, 9.006, 6.026], [0.539, 3.223, 7.821], [4.599, 8.04, 7.825], [5.986, 2.908, 10.885], [9.41, 4.216, 9.86], [4.994, 9.241, 13.118], [5.016, 5.669, 5.776], [3.93, 6.607, 8.252], [7.422, 10.008, 10.449], [1.226, 7.395, 9.038], [2.519, 4.852, 11.64], [9.648, 1.973, 6.092], [4.716, 5.544, 7.354], [1.233, 0.63, 10.438], [10.43, 6.488, 8.809], [6.643, 5.344, 5.692], [5.637, 10.237, 8.615], [2.336, 6.854, 8.009], [2.965, 3.714, 7.235], [6.07, 1.26, 8.247], [7.11, 4.051, 11.076], [4.459, 8.752, 11.676], [10.417, 3.417, 6.303], [4.815, 8.59, 6.296], [8.493, 9.621, 11.553], [9.85, 0.458, 8.336], [9.861, 9.574, 10.764], [8.283, 0.103, 12.83], [2.665, 2.034, 12.03], [1.802, 7.114, 10.498], [3.967, 4.629, 5.029], [7.546, 1.38, 7.599], [0.984, 8.976, 8.901], [7.718, 1.62, 12.686], [3.644, 0.997, 6.511], [3.87, 9.921, 6.081], [9.304, 4.615, 6.072], [4.59, 3.56, 11.227], [1.226, 3.705, 5.32], [9.102, 5.732, 9.318], [8.713, 3.838, 11.27], [8.76, 9.914, 6.253], [3.258, 1.998, 5.264], [0.215, 10.235, 9.538], [3.396, 9.923, 11.215], [5.958, 2.35, 9.391], [9.267, 4.794, 12.444], [2.109, 1.894, 15.503], [2.073, 2.758, 8.188], [4.88, 0.127, 15.768], [2.999, 9.126, 22.15], [0.901, 0.365, 15.128], [9.581, 5.251, 18.362], [1.247, 8.012, 22.435], [1.256, 7.934, 20.237], [1.482, 2.537, 20.318], [4.833, 2.548, 20.314], [10.084, 7.972, 18.137], [4.423, 5.378, 19.788], [2.53, 7.276, 17.807], [3.081, 2.902, 18.45], [8.387, 3.549, 18.546], [2.971, 6.78, 19.823], [10.313, 8.867, 14.397], [9.998, 0.099, 23.538], [8.246, 4.197, 23.964], [4.745, 4.196, 23.971], [8.449, 3.5, 16.396], [8.249, 1.391, 23.913], [1.249, 9.451, 23.962], [4.676, 7.87, 20.304], [1.328, 5.428, 19.772], [4.975, 0.639, 18.562], [9.997, 9.126, 22.148], [8.246, 9.448, 23.964], [4.747, 6.639, 23.914], [2.999, 5.346, 23.54], [9.994, 1.349, 21.953], [2.999, 0.096, 23.54], [1.244, 6.64, 23.907], [8.052, 2.634, 20.286], [1.243, 1.392, 23.91], [10.117, 6.745, 19.738], [4.979, 3.901, 18.567], [2.607, 7.579, 14.298], [6.497, 0.097, 23.54], [3.0, 3.877, 22.149], [8.246, 2.761, 22.438], [2.198, 10.356, 18.995], [6.493, 3.878, 22.15], [2.999, 1.35, 21.958], [4.748, 9.447, 23.967], [1.181, 3.733, 18.719], [6.492, 6.6, 21.958], [7.274, 6.023, 16.037], [6.495, 9.128, 22.148], [10.127, 2.66, 18.294], [9.997, 6.599, 21.954], [8.246, 8.012, 22.438], [6.496, 5.346, 23.542], [3.999, 9.194, 14.853], [9.755, 1.424, 14.894], [1.359, 9.075, 17.822], [8.227, 7.397, 20.248], [3.07, 1.399, 19.814], [1.25, 4.198, 23.964], [2.998, 6.6, 21.956], [4.751, 1.39, 23.916], [4.655, 5.478, 17.145], [8.248, 6.638, 23.908], [2.883, 6.186, 15.971], [6.338, 6.714, 19.843], [9.998, 3.875, 22.149], [4.747, 8.009, 22.439], [1.249, 2.761, 22.436], [9.998, 5.346, 23.537], [0.746, 6.367, 15.436], [6.608, 1.234, 19.89], [1.972, 4.426, 16.879], [4.746, 2.759, 22.44], [6.496, 1.352, 21.956], [5.896, 6.706, 16.723], [1.74, 10.446, 13.217], [8.574, 8.349, 14.217], [6.452, 7.717, 18.045], [8.895, 2.314, 11.777], [8.274, 1.996, 15.537], [7.649, 8.844, 15.506], [-0.042, 10.219, 16.884], [4.711, 2.801, 16.52], [8.41, 9.39, 17.566], [9.268, 5.494, 16.044], [2.265, 9.523, 15.998], [4.672, 7.534, 15.726], [5.529, 1.214, 16.969], [6.553, 2.544, 18.202], [3.36, 4.603, 14.814], [3.05, 3.271, 15.903], [8.792, 6.584, 13.993], [6.809, 4.962, 18.966], [7.686, 10.299, 19.297], [0.301, 6.94, 12.497], [7.316, 0.875, 16.514], [0.892, 7.459, 14.048]]}, "run_times": ["melt and quench of 2 cells with the learned potential PET-MAD, 64 runs (167 atoms): 2,322 to 6,673 s each on 4 vCPUs (AMD EPYC, Intel Xeon).", "r²SCAN relaxation, 127 runs (167 atoms): 107 to 737 s each on 16 vCPUs (AMD EPYC, Intel Xeon).", "HSE06 single point, 4 runs (167 atoms): 471 to 529 s each on 16 vCPUs (AMD EPYC)."]}